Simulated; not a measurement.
{"formula": "AlZr3N2", "space_group": "P6_3/mmc", "property": "Bader charges", "method": {"name": "r²SCAN, with Bader's analysis of the density", "program": "our DFT code", "known_error": "In our tests on over 100 crystals, our DFT code's and VASP's mean charges of an element differed by 0.01 e in the median, and by about 0.3 e at most, in perchlorates, where our DFT code's match a calculation with all the electrons."}, "notes": ["Sites are numbered by element in the order of the structure's list, and are given only where an element's atoms differ by 0.05 e or more.", "A Bader charge is not an oxidation state: in a salt it's usually smaller, and in an alloy it also counts how the atoms share the space.", "Our own script averages the atoms' charges, and gives any maximum of the density on a bond between two like atoms of a non-metal or metalloid to those atoms.", "Electrons between the atoms, as in an electride, count as an atom's unless the density has a maximum there."], "structure": {"cell": {"a": 3.227, "c": 19.819}, "sites": [["Al", "2b", 0, 0, 0.25], ["Zr", "2a", 0, 0, 0], ["Zr", "4f", "1/3", "2/3", 0.1336], ["N", "4f", "1/3", "2/3", 0.566]], "relaxed_in": "r²SCAN", "starting_structure": "a calculated one from the Open Quantum Materials Database"}, "values": {"mean_charges_e": {"Al": -0.95, "Zr": 1.61, "N": -1.94}, "charges_of_unlike_sites_e": {"Zr1": 2.04, "Zr2": 1.4}, "mean_basin_volumes_Å3": {"Al": 23.4, "Zr": 13.7, "N": 12.4}}, "ground_state": {"method": "r²SCAN", "program": "our DFT code", "energy_above_hull_meV_per_atom": 46, "magnetic_order": "none"}, "run_times": {"this_property": ["Our DFT code, r²SCAN single point with Bader charges (12 atoms, 675 k-points): 22 s on 4 vCPUs (AMD EPYC)."]}}